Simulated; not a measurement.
{"formula": "Tl4CrI6", "space_group": "P4/mnc", "property": "orbital make-up of the electronic states", "method": {"name": "r²SCAN+U+rVV10 (U = 1 eV on Cr), with Löwdin's projections of the states", "program": "our DFT code", "known_error": "In our tests on eleven compounds of Cr to Ni, VASP's U, which acts on other orbitals than our DFT code's, gave the d states 1 to 9 points more of the valence edge, in one made the lowest empty state another band's, and moved the d states' centre up by up to 0.4 eV and the anion's p down by up to 0.6 in the five where those were compared, while another choice of orbitals often changes a share by 10 to 60% of itself."}, "notes": ["Our DFT code projects the states on free atoms' orbitals, made orthogonal by Löwdin's method, and our own script averages over energy, so counts and shares are approximate.", "A shell's centre is the mean energy of the middle 80% of its filled states, over all its element's atoms, and its marks are the means around their 10% and 90% points. Its count includes its share of the bonds, so a formally empty shell has one too.", "Energies are from the valence-band top, and states are counted down to −17 eV. A shell may have gaps between its marks, so its centre is a mean and needn't be a level. Weight in a distant band can pull a mark far out, and the centre too.", "The U lowers the filled states of the shell that it acts on and raises the empty ones, so these figures depend on its size.", "The shares of the highest filled and the lowest empty state are means over any states that are degenerate with them. Those within 0.3 eV can differ, since a flatter band nearby can outweigh that state.", "The rest of the states lies in shells that aren't named, such as most elements' outer s, or in no orbital, as between the atoms. Most metals' empty p shells aren't projected on, so their neighbours' counts and shares take in part of that weight.", "These states are calculated without spin–orbit coupling, which would split I 5p and Tl 6p.", "The remaining notes are on the crystal's structure and ground state.", "A measured crystal that otherwise matches it is reported with a distortion to a lower symmetry, which the calculated one lacks.", "In our tests on five chlorides and bromides, the gap in r²SCAN with a U was up to 1.5 eV too narrow.", "r²SCAN+U+rVV10 can choose the wrong magnetic order, or give one to a crystal that really has none."], "caution": "The crystal's structure or ground state is in some doubt; see the notes after the results.", "values": {"filled_shells": {"Tl 6s": {"electrons_per_atom": 1.9, "centre_eV": -4.69, "lower_mark_eV": -6.0, "upper_mark_eV": -1.3}, "Tl 6p": {"electrons_per_atom": 1.0, "centre_eV": null, "lower_mark_eV": null, "upper_mark_eV": -1.5}, "Cr 3d": {"electrons_per_atom": 4.7, "centre_eV": -1.91, "lower_mark_eV": -3.3, "upper_mark_eV": -0.4}, "I 5p": {"electrons_per_atom": 5.3, "centre_eV": -2.22, "lower_mark_eV": -4.2, "upper_mark_eV": -1.1}}, "shares_within_0.3_eV_of_the_valence_band_top_percent": {"Cr 3d": 49, "I 5p": 46, "Tl 6p": 2, "Tl 6s": 1, "the rest": 2}, "shares_within_0.3_eV_of_the_conduction_band_bottom_percent": {"Cr 3d": 63, "I 5p": 29, "Tl 6p": 3, "the rest": 5}, "shares_of_the_highest_filled_state_percent": {"Cr 3d": 49, "I 5p": 48, "Tl 6s": 1, "the rest": 2}, "shares_of_the_lowest_empty_state_percent": {"Cr 3d": 69, "I 5p": 19, "Tl 6p": 5, "the rest": 8}, "other_spins_edge_below_the_valence_band_top_eV": 0.61, "other_spins_edge_above_the_conduction_band_bottom_eV": 0.95, "top_and_bottom_have_opposite_spins": false}, "structure": {"cell": {"a": 9.053, "c": 9.65}, "sites": [["Tl", "8g", 0.1427, 0.6427, 0.25], ["Cr", "2a", 0, 0, 0], ["I", "4e", 0, 0, 0.2839], ["I", "8h", 0.142, 0.3033, 0]], "relaxed_in": "r²SCAN+U+rVV10 (U = 1 eV on Cr)", "starting_structure": "a calculated one from the Materials Project"}, "ground_state": {"method": "r²SCAN+U+rVV10", "program": "our DFT code", "energy_above_hull_meV_per_atom": 0, "magnetic_order": "ferromagnetic", "kind_of_order_is_decided_in_this_method": false}, "notes_on_the_results": {"notes": ["Part of Tl 6p lies far down, among the s bands, which pull its lower mark down to −12.6 eV, and can pull its centre too, which comes out at −4.38 eV, so neither is given as a value.", "The remaining notes are on the crystal's structure and ground state.", "The magnetic order is undecided, since the lowest states are too close to rank with confidence. The spins lie 8.0 Å or more apart and hardly couple, so they would be paramagnetic at all but the lowest temperatures.", "The gap depends on the order: in r²SCAN+U+rVV10 and on the same k-points, another state, with opposed spins and no net moment, has a gap that is 0.09 eV wider.", "The electrons with a U may settle in several states, and this is the lowest that a search found in this cell.", "The ground state's band edges weren't searched for again with spin–orbit coupling, so its gap with that may be too wide."]}, "run_times": {"this_property": ["Our DFT code, r²SCAN+U+rVV10 single point with density of states (22 atoms, 48 k-points, 6×6×6 k-mesh for the density of states, spin-polarised): 2.8 min on 16 vCPUs (Intel Xeon)."]}}